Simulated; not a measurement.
{"formula": "Na4LaSc3Se8", "space_group": "R-3m", "property": "orbital make-up of the electronic states", "method": {"name": "r²SCAN, with Löwdin's projections of the states", "program": "our DFT code", "known_error": "In our tests on 61 crystals, our DFT code and VASP agreed within 0.05 eV on a centre and 1 point on a share nine times in ten, but another choice of orbitals often changes a share by 10 to 60% of itself, and typically moves a centre by 0.1 eV, or by 0.3 for an early metal's d and 0.7 for a metal's p."}, "notes": ["Our DFT code projects the states on free atoms' orbitals, made orthogonal by Löwdin's method, and our own script averages over energy, so counts and shares are approximate.", "A shell's centre is the mean energy of the middle 80% of its filled states, over all its element's atoms, and its marks are the means around their 10% and 90% points. Its count includes its share of the bonds, so a formally empty shell has one too.", "The shares of the highest filled and the lowest empty state are means over any states that are degenerate with them. Those within 0.3 eV can differ, since a flatter band nearby can outweigh that state.", "The rest of the states lies in shells that aren't named, such as most elements' outer s, or in no orbital, as between the atoms. Most metals' empty p shells aren't projected on, so their neighbours' counts and shares take in part of that weight.", "The d shells of La and Sc are wide enough to take in part of the neighbours' states, so their weight in the filled states can be too high.", "The f shell of La is empty in the free atom, so its count is mixed in from other states, and its weight in the filled states depends much on the projection.", "These states are calculated without spin–orbit coupling, which would split Se 4p.", "The remaining notes are on the crystal's structure and ground state.", "The gap in r²SCAN is typically 20 to 30% too narrow, by our tests."], "structure": {"cell": {"a": 8.096, "c": 20.691}, "sites": [["Na", "3a", 0, 0, 0], ["Na", "9e", 0.5, 0, 0], ["La", "3b", 0, 0, 0.5], ["Sc", "9d", 0.5, 0, 0.5], ["Se", "6c", 0, 0, 0.2391], ["Se", "18h", 0.1561, 0.8439, 0.0912]], "relaxed_in": "r²SCAN", "starting_structure": "a calculated one from the Alexandria database"}, "values": {"filled_shells": {"La 5d": {"electrons_per_atom": 1.9, "centre_eV": null, "lower_mark_eV": null, "upper_mark_eV": -1.1}, "La 4f": {"electrons_per_atom": 0.2, "centre_eV": -1.06, "lower_mark_eV": -4.0, "upper_mark_eV": -0.3}, "Sc 3d": {"electrons_per_atom": 1.6, "centre_eV": null, "lower_mark_eV": null, "upper_mark_eV": -1.1}, "Se 4p": {"electrons_per_atom": 4.9, "centre_eV": -1.81, "lower_mark_eV": -3.1, "upper_mark_eV": -0.6}}, "shares_within_0.3_eV_of_the_valence_band_top_percent": {"Se 4p": 93, "La 4f": 3, "Sc 3d": 2, "La 5d": 1, "the rest": 2}, "shares_within_0.3_eV_of_the_conduction_band_bottom_percent": {"Sc 3d": 76, "La 5d": 9, "Se 4p": 7, "La 4f": 1, "the rest": 7}, "shares_of_the_highest_filled_state_percent": {"Se 4p": 95, "La 4f": 3, "the rest": 1}, "shares_of_the_lowest_empty_state_percent": {"Sc 3d": 76, "La 5d": 10, "Se 4p": 6, "the rest": 8}}, "ground_state": {"method": "r²SCAN", "program": "our DFT code", "energy_above_hull_meV_per_atom": 31, "magnetic_order": "none"}, "notes_on_the_results": {"notes": ["Part of La 5d lies far down, among the s bands, which pull its lower mark down to −11.5 eV, and can pull its centre too, which comes out at −3.08 eV, so neither is given as a value.", "Part of Sc 3d lies far down, among the s bands, which pull its lower mark down to −7.5 eV, and can pull its centre too, which comes out at −2.03 eV, so neither is given as a value.", "Energies are from the valence-band top, and states are counted down to −12 eV, or −17 for La 5d, Sc 3d and Se 4p. A shell may have gaps between its marks, so its centre is a mean and needn't be a level. Weight in a distant band can pull a mark far out, and the centre too."]}, "run_times": {"this_property": ["Our DFT code, r²SCAN single point with density of states (16 atoms, 4×4×4 k-mesh, 9×9×9 k-mesh for the density of states): 41 s on 16 vCPUs (Intel Xeon)."]}}